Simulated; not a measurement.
{"formula": "CuAlS2", "space_group": "I-42d", "property": "vacancy", "of": {"defect": "Cu vacancy", "charge": 0}, "method": {"name": "r²SCAN supercell, relaxed in a fixed cell", "program": "dft", "known_error": "In 25 pure metals the vacancy's energy was 0.3 eV from the measured one on average and up to 1.1 eV off, and five vacancies other than O's in compounds with a gap were 0.2 to 1.1 eV too low; no alloy or metallic compound was checked, and of magnetic compounds only two oxides, whose O vacancies were 0.3 and 0.9 eV too high."}, "notes": ["It is in a supercell of 64 atoms that repeats every 10.6 Å.", "In the compound the chemical potential of Cu is at most its element's, and wherever it is lower, the vacancy costs less by as much.", "This functional tends to spread holes that may really be localised, with a distortion and a deep level, and no starting structure was made to localise one.", "Only the neutral defect was calculated, though in a crystal with a gap a charged one may cost less.", "The remaining notes are on the crystal's structure and ground state.", "r²SCAN puts Cu's and Ag's filled d levels too high, so such a compound's gap is typically 0.6 to 1.1 eV too narrow, and can close."], "caution": "Some of these results are doubtful; see the notes after them.", "values": {"formation_energy_with_its_atom_put_in_its_element_eV": 0.74, "the_same_with_no_atom_moved_eV": 0.89, "element_as": "fcc Cu (space group Fm-3m)", "change_of_net_moment_muB": null}, "structure": {"cell": {"a": 5.294, "c": 10.478}, "sites": [["Cu", "4a", 0, 0, 0], ["Al", "4b", 0, 0, 0.5], ["S", "8d", 0.2568, 0.25, 0.125]], "relaxed_in": "r²SCAN", "starting_structure": "a measured one from the Crystallography Open Database"}, "ground_state": {"method": "r²SCAN", "program": "dft", "energy_above_hull_meV_per_atom": 0, "magnetic_order": "none"}, "notes_on_the_results": {"notes": ["Relaxing moves the nearest atoms: 4 S by 0.05 Å inwards on average.", "It has no moment in this cell, where both spins share an odd number of electrons equally, though a lone vacancy would have at least one unpaired. The crystal's gap in r²SCAN is 2.28 eV, and the vacancy leaves 1.0 holes in the valence band or near it. Electrons or holes crowd the band of so small a cell, and an estimate of that, 0.09 eV, has been taken off the energy.", "A learned potential (PET-OMat) gave DFT its first guess, and found no other low minimum by pushing the atoms around this vacancy."]}, "run_times": {"this_property": ["The learned potential PET-OMat, relaxations of a supercell with a vacancy (63 atoms, 1 defect position): 25 s on 16 vCPUs (Intel Xeon).", "r²SCAN relaxation in a fixed cell, 2 runs (9 k-points): 49 s (64 atoms, 4 steps) and 1.9 min (63 atoms, 3 steps) on 16 vCPUs (AMD EPYC).", "r²SCAN single point, 4 runs (63 atoms): from 25 s (16 k-points) to 6.3 min (9 k-points, spin-polarised) on 16 vCPUs, summing to 10 min.", "r²SCAN single point, 2 runs (8 atoms): 2 s (72 k-points) and 3 s (128 k-points) on 4 vCPUs (AMD EPYC).", "Together these used 3.6 vCPU-hours.", "Its runs, timed or not, include those on the perfect crystal, but not any shared ones behind its element's energy."]}}